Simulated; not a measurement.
{"formula": "K2Ta3Cl9", "space_group": "C2/m", "property": "pair of antisites", "of": {"defect": "K and Ta on each other's sites", "ends_as": "another defect, in which an exchanged atom lies far from the site that it was given", "charge": 0}, "method": {"name": "r²SCAN+rVV10 supercell, relaxed in a fixed cell", "program": "dft", "known_error": "It wasn't checked against measurement; in our tests larger cells changed it by up to 0.52 eV, and may change it by more where the two atoms aren't neighbours or leave their sites."}, "notes": ["Two nearby atoms of unlike elements, from among K and Ta, were exchanged in a supercell of 84 atoms that repeats every 11.8 Å, and all atoms were relaxed in the fixed cell.", "Only the neutral defect was calculated, though in a crystal with a gap a charged one may cost less.", "An element's sites are numbered in the order in which the structure lists them.", "The values leave out spin–orbit coupling.", "The remaining notes are on the crystal's structure and ground state.", "The gap of a halide in r²SCAN+rVV10 is typically 25 to 35% too narrow, by our tests."], "caution": "Some of these results are doubtful; see the notes after them.", "structure": {"cell": {"a": 10.077, "b": 16.228, "c": 9.381, "beta": 115.63}, "sites": [["K", "8j", 0.1031, 0.1606, 0.3206], ["Ta", "4i", 0.3853, 0, 0.1341], ["Ta", "8j", 0.1359, 0.4115, 0.1417], ["Cl", "4g", 0, 0.2874, 0], ["Cl", "4i", 0.1717, 0, 0.6622], ["Cl", "4i", 0.2389, 0, 0.2992], ["Cl", "8j", 0.0257, 0.3934, 0.3274], ["Cl", "8j", 0.1905, 0.2017, 0.6752], ["Cl", "8j", 0.2003, 0.107, 0.9905]], "relaxed_in": "r²SCAN+rVV10", "starting_structure": "a measured one from the Crystallography Open Database"}, "values": {"energy_to_exchange_two_nearby_atoms_eV": 6.88}, "ground_state": {"method": "r²SCAN+rVV10", "program": "dft", "energy_above_hull_meV_per_atom": 0, "magnetic_order": "none"}, "notes_on_the_results": {"notes": ["The cheapest pair is K–Ta1 (4.72 Å), whose exchange takes 6.88 eV.", "The exchanged Ta ends 1.6 Å and the exchanged K ends 1.8 Å from the site that it was given, so the energy is that of what the swap turns into, and not of a plain pair of antisites. The distances that shorten by 0.4 Å or more, to under 3.6 Å, are 2 Cl–Ta from 3.02 to 2.39 Å, 1 Ta–Ta from 4.47 to 3.02 Å, 1 Cl–Ta from 3.86 to 2.49 Å, 2 Cl–Ta from 3.09 to 2.55 Å, 1 Cl–Ta from 3.41 to 2.55 Å, 2 Cl–K from 3.87 to 3.29 Å and 11 more, which may include new bonds. In all, 1 Ta, 1 K and 3 Cl move by 0.6 to 2.3 Å.", "The exchanged atoms' moments: Ta +0.6 μB, against +0.0 on its own site. Each is counted in a sphere whose size follows the atom's shortest bond, so part of a change can come from that. It has a moment of 2.00 μB. The crystal's gap in r²SCAN+rVV10 is 1.45 eV, and the swap leaves 1.0 electrons in it, about 0.4 eV above the valence band, and 3.0 empty states in it, about 0.9 eV above the valence band. Further empty levels lie down to about 0.2 eV under the conduction band, and further filled levels lie up to about 0.3 eV above the valence band.", "A learned potential (PET-OMat) gave DFT its first guesses, and found no other low minimum by pushing the atoms around this pair, leaving aside any in which it goes back. Also relaxed: K–Ta2 (4.72 Å), 0.43 eV higher; K–Ta2 (4.42 Å), 0.92 eV higher. A further pair was relaxed only with that potential, which puts K–Ta2 (4.47 Å) higher, though it can misrank them."]}, "run_times": {"this_property": ["The learned potential PET-OMat, relaxations of a supercell with an antisite pair (84 atoms, 4 defect positions): 91 s on 16 vCPUs (AMD EPYC).", "r²SCAN+rVV10 relaxation in a fixed cell, 7 runs (84 atoms, 4 k-points): from 37 s (6 steps) to 5.5 min (spin-polarised, 14 steps) on 16 vCPUs (AMD EPYC), summing to 15 min.", "r²SCAN+rVV10 single point, 7 runs: from 8 s (28 atoms, 3×3×3 k-mesh) to 1.9 min (84 atoms, 9 k-points, spin-polarised) on 16 vCPUs (AMD EPYC), summing to 7.4 min.", "r²SCAN+rVV10 single point (28 atoms, 12 k-points): 13 s on 4 vCPUs (AMD EPYC).", "Together these used 6.3 vCPU-hours.", "Its runs, timed or not, include those on the perfect crystal."]}}